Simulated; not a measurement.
{"formula": "Y2AgC", "space_group": "P2_1/m", "property": "orbital make-up of the electronic states", "method": {"name": "r²SCAN, with Löwdin's projections of the states", "program": "our DFT code", "known_error": "In our tests on 61 crystals, our DFT code and VASP agreed within 0.05 eV on a centre and 1 point on a share nine times in ten, but another choice of orbitals often changes a share by 10 to 60% of itself, and typically moves a centre by 0.1 eV, or by 0.3 for an early metal's d and 0.7 for a metal's p."}, "notes": ["Our DFT code projects the states on free atoms' orbitals, made orthogonal by Löwdin's method, and our own script averages over energy, so counts and shares are approximate.", "A shell's centre is the mean energy of the middle 80% of its filled states, over all its element's atoms, and its marks are the means around their 10% and 90% points. Its count includes its share of the bonds, so a formally empty shell has one too.", "Energies are from the Fermi level, and states are counted down to −12 eV, or −17 for Y 4d and C 2p. A shell may have gaps between its marks, so its centre is a mean and needn't be a level. Weight in a distant band can pull a mark far out, and the centre too.", "Densities of states are of both spins, and are converged to about 5%, except beside narrow peaks and in dips. Those at the Fermi level are averaged over about 0.1 eV, so beside a steep edge they take in its tail.", "The rest of the states lies in shells that aren't named, such as most elements' outer s, or in no orbital, as between the atoms. Most metals' empty p shells aren't projected on, so their neighbours' counts and shares take in part of that weight.", "The d shell of Y is wide enough to take in part of the neighbours' states, so its weight in the filled states and at the Fermi level can be too high."], "caution": "The crystal's structure or ground state is in some doubt; see the notes after the results.", "structure": {"cell": {"a": 6.338, "b": 3.668, "c": 7.609, "beta": 106.67}, "sites": [["Y", "2e", 0.018, 0.25, 0.3128], ["Y", "2e", 0.4766, 0.25, 0.6769], ["Ag", "2e", 0.2865, 0.25, 0.0015], ["C", "2e", 0.7539, 0.25, 0.504]], "relaxed_in": "r²SCAN", "starting_structure": "a calculated one from the Alexandria database"}, "values": {"filled_shells": {"Y 4d": {"electrons_per_atom": 1.9, "centre_eV": null, "lower_mark_eV": null, "upper_mark_eV": -0.3}, "Ag 4d": {"electrons_per_atom": 9.8, "centre_eV": -5.12, "lower_mark_eV": -5.4, "upper_mark_eV": -4.6}, "C 2p": {"electrons_per_atom": 3.4, "centre_eV": -1.89, "lower_mark_eV": -3.0, "upper_mark_eV": -1.4}}, "states_at_the_fermi_level_per_eV_per_atom": 0.5, "mean_states_per_eV_per_atom_in_ranges_from_the_fermi_level": {"−1.5 to 0 eV": 0.43, "−0.3 to 0 eV": 0.49, "0 to 0.3 eV": 0.55, "0 to 1.5 eV": 0.59}, "shares_at_the_fermi_level_percent": {"Y 4d": 67, "C 2p": 6, "Ag 4d": 2, "the rest": 25}, "states_at_the_fermi_level_per_eV_per_atom_of_its_element": {"Y 4d": 0.67, "Ag 4d": 0.037, "C 2p": 0.13}}, "ground_state": {"method": "r²SCAN", "program": "our DFT code", "energy_above_hull_meV_per_atom": 57, "magnetic_order": "ferromagnetic"}, "notes_on_the_results": {"notes": ["Part of Y 4d lies far down, among the s bands, which pull its lower mark down to −7.4 eV, and can pull its centre too, which comes out at −2.25 eV, so neither is given as a value.", "Within 1.5 eV of the Fermi level the density of states, per eV and atom and averaged over about 0.1 eV, is highest (1.95) at the lower end of that range. Within 1.5 eV of the Fermi level it is lowest (0.067) at −0.70 eV.", "The remaining notes are on the crystal's structure and ground state.", "DFT often gives a metal weak moments that the real one lacks, so this one's may not be real."]}, "run_times": {"this_property": ["Our DFT code, r²SCAN single point with density of states (8 atoms, 300 k-points, 1,782-point k-mesh for the density of states, spin-polarised): 1.7 min on 16 vCPUs (Intel Xeon)."]}}